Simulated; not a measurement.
{"series": "HfI2* → HfI* + I*, on the clean faces of conductors", "what_changes": "the face", "about": "These values are gathered from the members' own records, and the series may have further members that aren't given here. A pair of members is compared in the methods that have both. The methods disagree on it if two put it in opposite orders, each by more than any stated margin, and it's otherwise too close to tell if one is within that margin. Signs are counted likewise. A percentage is null where the mean size is within the margin. Agreement between methods doesn't show that they're right.", "quantities": [{"quantity": "the reaction's energy, in eV", "methods_and_checks": ["Plane-wave PAW DFT. rev-vdW-DF2 made the structures and vibrations, from starts that learned potentials proposed, and r²SCAN+rVV10, optB88-vdW and RPBE are single points on those structures. optB88-vdW is close kin to rev-vdW-DF2, so their agreement shows little, and RPBE has no dispersion, so it binds large fragments too weakly. A star marks what is adsorbed. Each fragment is alone in its cell on a clean face, where a film that grows is crowded and rough. Energies are electronic, with no zero-point energy unless they say so. Against 9 binding energies of H, O and small molecules on Ru, Rh and Ir, derived from measurements, the mean absolute error was 0.33 eV (29% of the mean size) in rev-vdW-DF2, 0.49 (43%) in r²SCAN+rVV10, 0.33 (29%) in optB88-vdW and 0.29 (25%) in RPBE. In rev-vdW-DF2, all of them were too strong. RPBE's error is mostly that of NH₃ and two alkanes, which it binds too weakly or not at all. In rev-vdW-DF2, 7 differences between them of over 0.2 eV (0.61 on average) were 25% off, and 100% had the right sign. So rev-vdW-DF2 missed our pass mark (0.2 eV and 25%, with differences under 50% off and 85% right in sign). Trends between faces are barely tested. No measured case had a halogen, a precursor or a large ligand, or was on Mo or a compound. In all 26 whole reactions that were checked against tabulated enthalpies (of metal halides, carbonyls and RuO₄), all four methods put the way from the gaseous precursor to the film too far uphill, by a mean 1.6 to 1.9 eV a molecule (47% to 57% of the mean size). Their spread doesn't show this error, and how it's shared among the steps is unknown."], "members": [{"member": "HfN(100)", "rev-vdW-DF2": 0.73, "r²SCAN+rVV10": 0.54, "optB88-vdW": 0.66, "RPBE": 0.5}, {"member": "HfSi(210)", "rev-vdW-DF2": 1.01, "r²SCAN+rVV10": 1.16, "optB88-vdW": 0.98, "RPBE": 0.95}], "agreement": {"margin": 0.05, "all methods but RPBE": {"on_each_member's_sign": {"agree": 2, "disagree": 0}, "on_each_pair's_order": {"agree": 1, "disagree": 0}}, "all methods": {"on_each_member's_sign": {"agree": 2, "disagree": 0}, "on_each_pair's_order": {"agree": 1, "disagree": 0}}, "r²SCAN+rVV10 against rev-vdW-DF2": {"on_each_member's_sign": {"agree": 2, "disagree": 0}, "on_each_pair's_order": {"agree": 1, "disagree": 0}, "mean_difference": -0.02, "mean_absolute_difference_as_percent_of_the_mean_size": 19.5, "mean_absolute_difference_in_changes_between_members_as_percent_of_their_mean_size": 121.4}, "optB88-vdW against rev-vdW-DF2": {"on_each_member's_sign": {"agree": 2, "disagree": 0}, "on_each_pair's_order": {"agree": 1, "disagree": 0}, "mean_difference": -0.05, "mean_absolute_difference_as_percent_of_the_mean_size": 5.7, "mean_absolute_difference_in_changes_between_members_as_percent_of_their_mean_size": 14.3}, "RPBE against rev-vdW-DF2": {"on_each_member's_sign": {"agree": 2, "disagree": 0}, "on_each_pair's_order": {"agree": 1, "disagree": 0}, "mean_difference": -0.145, "mean_absolute_difference_as_percent_of_the_mean_size": 16.7, "mean_absolute_difference_in_changes_between_members_as_percent_of_their_mean_size": 60.7}}}, {"quantity": "the barrier, as the rise from the reactants to the highest of them, the top and the products, in eV", "methods_and_checks": ["Plane-wave PAW DFT. rev-vdW-DF2 made the structures and vibrations, from starts that learned potentials proposed, and r²SCAN+rVV10, optB88-vdW and RPBE are single points on those structures. optB88-vdW is close kin to rev-vdW-DF2, so their agreement shows little, and RPBE has no dispersion, so it binds large fragments too weakly. A star marks what is adsorbed. Each fragment is alone in its cell on a clean face, where a film that grows is crowded and rough. Energies are electronic, with no zero-point energy unless they say so. Against 15 barriers of small molecules on Ru, Rh, Ir and NiAl, derived from measurements (three are those of functionals that match molecular beams, one of them RPBE), the mean absolute error was 0.41 eV (46% of the mean size) in rev-vdW-DF2, 0.50 (55%) in r²SCAN+rVV10, 0.35 (39%) in optB88-vdW and 0.16 (18%) in RPBE. On average rev-vdW-DF2 put the 7 from the gas 0.56 eV (77%) too low, the 5 splittings on the surface 0.29 eV (31%) too low and the 3 recombinations 0.28 eV (22%) too high. In rev-vdW-DF2, 29 differences between them of over 0.2 eV (0.87 on average) were 58% off, and 86% had the right sign. So rev-vdW-DF2 missed our pass mark (0.2 eV and 25%, with differences under 50% off and 85% right in sign). RPBE met it. Trends between faces are barely tested. No measured case had a halogen, a precursor or a large ligand, or was on Mo or a silicide. In all 26 whole reactions that were checked against tabulated enthalpies (of metal halides, carbonyls and RuO₄), all four methods put the way from the gaseous precursor to the film too far uphill, by a mean 1.6 to 1.9 eV a molecule (47% to 57% of the mean size). Their spread doesn't show this error, and how it's shared among the steps is unknown."], "members": [{"member": "HfN(100)", "note": "On a rigid slab the saddle has no imaginary mode, so its lowest one is left out of the rates.", "rev-vdW-DF2": 0.84, "r²SCAN+rVV10": 0.7, "optB88-vdW": 0.78, "RPBE": 0.77}, {"member": "HfSi(210)", "rev-vdW-DF2": 1.01, "r²SCAN+rVV10": 1.16, "optB88-vdW": 0.98, "RPBE": 0.96}], "agreement": {"margin": 0.05, "all methods but RPBE": {"on_each_member's_sign": {"agree": 2, "disagree": 0}, "on_each_pair's_order": {"agree": 1, "disagree": 0}}, "all methods": {"on_each_member's_sign": {"agree": 2, "disagree": 0}, "on_each_pair's_order": {"agree": 1, "disagree": 0}}, "r²SCAN+rVV10 against rev-vdW-DF2": {"on_each_member's_sign": {"agree": 2, "disagree": 0}, "on_each_pair's_order": {"agree": 1, "disagree": 0}, "mean_difference": 0.005, "mean_absolute_difference_as_percent_of_the_mean_size": 15.7, "mean_absolute_difference_in_changes_between_members_as_percent_of_their_mean_size": 170.6}, "optB88-vdW against rev-vdW-DF2": {"on_each_member's_sign": {"agree": 2, "disagree": 0}, "on_each_pair's_order": {"agree": 1, "disagree": 0}, "mean_difference": -0.045, "mean_absolute_difference_as_percent_of_the_mean_size": 4.9, "mean_absolute_difference_in_changes_between_members_as_percent_of_their_mean_size": 17.6}, "RPBE against rev-vdW-DF2": {"on_each_member's_sign": {"agree": 2, "disagree": 0}, "on_each_pair's_order": {"agree": 1, "disagree": 0}, "mean_difference": -0.06, "mean_absolute_difference_as_percent_of_the_mean_size": 6.5, "mean_absolute_difference_in_changes_between_members_as_percent_of_their_mean_size": 11.8}}}]}